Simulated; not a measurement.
{"formula": "KIO4", "space_group": "I4_1/a", "property": "point defect", "of": {"defect": "Ca on K's site"}, "method": {"name": "r²SCAN supercell at one k-point, searched from several starting structures in PBEsol, corrected for its size, and set against HSE06's band edges", "program": "VASP 6.6.1, with our DFT code for the band edges and the permittivity, and pydefect 0.10.1 for the correction"}, "notes": ["Charges from +1 to −1 were calculated, in a supercell of 60 atoms whose images lie 11.0 Å apart. There, at one mean-value k-point, away from Γ, VASP relaxed ten defect structures with PBEsol, and then, with r²SCAN, the best at each charge that the defect held. A relaxation stops, often at its first step in the second functional, once it is predicted to gain under 4 meV more in the first or 8 meV in the second, and that gain is counted. One that runs out of steps may have up to 50 meV left. The size correction (after Kumagai and Oba) uses a static permittivity of 5.4 to 5.9 by axis.", "The remaining notes are on the crystal's structure and ground state.", "The gap in r²SCAN is typically 20 to 30% too narrow, by our tests."], "caution": "Some of these results are doubtful; see the notes after them.", "values": {"host_band_gap_eV": 4.44, "stable_charges": [1, 0], "further_charges_may_be_stable": true, "transition_levels": [{"charges": "+1/0", "above_valence_band_eV": null, "below_conduction_band_eV": null}], "formation_energy_with_fermi_level_at_valence_band_top_eV": {"+1": -2.21, "0": null}, "formation_energy_with_fermi_level_in_mid_gap_eV": 0.0, "growth_for_these_energies": {"chemical_potentials_from_elements_at_0_K_eV": {"Ca": -7.46, "K": -3.67}, "in_equilibrium_with": ["the phases into which the crystal would decompose, in its place", "solid KIO₃ from the Materials Project", "solid Ca₅I₂O₁₂ (structure by analogy)", "solid Ca(IO₃)₂ from the Materials Project"]}, "unpaired_electrons": {"+1": 0, "0": 1}}, "structure": {"origin_choice": 2, "cell": {"a": 5.746, "c": 12.481}, "sites": [["K", "4a", 0, 0.25, 0.125], ["I", "4b", 0, 0.25, 0.625], ["O", "16f", 0.1334, 0.0314, 0.7046]], "relaxed_in": "r²SCAN", "starting_structure": "a calculated one from the Materials Project"}, "ground_state": {"method": "r²SCAN", "program": "our DFT code", "energy_above_hull_meV_per_atom": 78, "magnetic_order": "none"}, "notes_on_the_results": {"notes": ["Aligned by the mean electrostatic potential, HSE06's valence-band top lies 0.85 eV below r²SCAN's, and its conduction-band bottom 0.45 eV above r²SCAN's, whose gap is 3.14 eV with the supercell's settings. These values leave out spin–orbit coupling, which hardly changes the ground state's gap. Unless it is said below, a deep level stays put while those edges move, so its depth changes by that edge's shift.", "It isn't known whether the defect can turn negative.", "At a charge of +1, it has 8 O at 2.56 Å, where K had 8 O at 2.78 to 2.84 Å. At a charge of 0 the defect has the localised electron. 27% of its orbital is on one O, with 43% in all on three more O and 22% on one I nearby. The first O's bond to I, of 1.77 Å, lengthens by 0.09 Å, and its 2 bonds to K, of 2.76 to 2.94 Å, shorten by between 0.01 and 0.30 Å. The O moves 0.34 Å relative to those neighbours.", "By these energies the crystal can't form from I₂ and O₂ at 1000 K and 1 bar (−1.06 eV for I and −1.10 eV for O), so, of the growths that its competing phases allow, the one that needs the least of those gases is taken, whether or not it is the best. These energies put the crystal 73 meV per atom above its competing phases of other formulas, so it is taken as level with them, which narrows the chemical potentials' range or fixes them.", "The following capture's numbers are only for information, and aren't settled, since the energy of one of its two charges isn't. At a charge of 0 the defect can capture a hole from the valence-band top, which frees 3.01 eV. The atoms then move, by 3.9 amu^½ Å in mass-weighted distance, and give 1.40 eV to phonons, so the emission peaks at 1.61 eV. Of that relaxation, 0.26 eV is the correction for the cell's size, mostly for the ions' polarisation beyond it. The motion and its forces are only those within the cell. By the forces that set off that motion, the phonons' mean energy is 55 meV, and so the Huang–Rhys factor is 25. That makes the band 0.65 eV wide at half its height in the cold, and 0.74 eV at 300 K. The two states' parabolas cross 0.47 eV up, which is the classical barrier to capture without light. Any error in HSE06's gap passes into these energies.", "At a charge of −1 the extra electrons spread widely from each of the search's usual starting structures that settled in PBEsol, whose conduction band lies too low. So four distorted starting structures were relaxed again at a k-point where that band lies 0.42 eV higher. None gave a settled structure with those electrons localised in the gap. A DX centre isn't ruled out.", "At a charge of 0 the electron is loosely trapped. In our tests such ones came out up to 1.1 eV deeper than in HSE06, so that charge's energy and levels aren't settled.", "These numbers aren't settled, and are only for information. With the Fermi level at the valence-band top, the formation energy came out at 0.79 eV at a charge of 0. A localised carrier's energy is from an orbital of the distorted cell without it, and moves with its band edge from r²SCAN to HSE06. Counted from the valence-band top, the runs put the level (+1/0) at 3.01 eV.", "With the Fermi level less than 2.21 eV above the valence-band top its energy is below zero, so it would form until it had pushed the Fermi level back. No growth is in equilibrium with so unstable a crystal. Its own atoms' chemical potentials are on average 0.07 eV higher than those that are used, and one element's may be many times that, which would shift the formation energies, but not the levels.", "Only the nearest neighbours are listed, so longer bonds may be left out. HSE06 often makes so wide a gap too narrow, by a few tenths of an eV or, in the widest, by over 2 eV, so levels may lie further from one edge or both than is given, and one just inside the true gap may be missed. The edges' error also passes into the formation energies of charged states, and of those with a shallow or localised carrier."], "on_the_method": {"known_error": "Twenty donors' levels were 0.15 eV from measured ones on average, but the seven deeper than 0.1 eV were 0.4 off and the worst 1.4; formation energies were 0.5 eV off for Schottky and Frenkel pairs, nearly all in halides, and a like calculation of neutral oxygen vacancies was 0.8 eV off."}}, "run_times": {"this_property": ["Our DFT code, r²SCAN single point (12 atoms, 4×4×4 k-mesh): 11 s on 4 vCPUs (Intel Xeon).", "Our DFT code, HSE06 single point with band energies (12 atoms, 32 k-points, bands at 1 k-point): 17 s on 16 vCPUs (AMD EPYC).", "Our DFT code, r²SCAN single point with band energies (12 atoms, 5×5×5 k-mesh, bands at 4 k-points): 13 s on 4 vCPUs (Intel Xeon).", "Our DFT code, r²SCAN DFPT Γ-point phonons, permittivity and Born charges with their ground state (12 atoms, 4×4×4 k-mesh, further k-points of its own for the field's response): 17 s on 16 vCPUs (AMD EPYC).", "pydefect, finite-size charge corrections, 15 runs: 1 to 3 s each on 4 vCPUs (AMD EPYC), summing to 33 s.", "Its runs, timed or not, include those on the perfect crystal, and any on an element, but not those behind its hull of competing phases."]}}